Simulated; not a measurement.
{"formula": "Na2LaYO4", "space_group": "P2/m", "property": "refractive index and optical absorption", "method": {"name": "r²SCAN by independent particles, moved to HSE06's gap, without excitons, local fields, phonons or spin–orbit coupling", "program": "dft", "known_error": "In our tests on 54 crystals with direct gaps over 1.2 eV, it missed the refractive index measured below the gap by 3% on average, while Abbe numbers were about a quarter too high, and absorption near the edge was often only half the measured."}, "notes": ["r²SCAN misplaces the f levels of La, so the transitions from or to them are unreliable.", "Coordinates of k are in the reciprocal axes of the conventional cell.", "The remaining notes are on the crystal's structure and ground state.", "The gap in r²SCAN is typically 20 to 30% too narrow, by our tests."], "caution": "Some of these results are doubtful; see the notes after them.", "structure": {"cell": {"a": 5.894, "b": 3.525, "c": 6.142, "beta": 110.53}, "sites": [["Na", "1a", 0, 0, 0], ["Na", "1f", 0, 0.5, 0.5], ["La", "1e", 0.5, 0.5, 0], ["Y", "1g", 0.5, 0, 0.5], ["O", "2m", 0.2828, 0, 0.7447], ["O", "2n", 0.2848, 0.5, 0.2729]], "relaxed_in": "r²SCAN", "starting_structure": "a calculated one from the Alexandria database"}, "values": {"refractive_index_at_long_wavelengths": 1.83, "electronic_permittivity": 3.36, "refractive_index_at_589_nm": 1.86, "refractive_index_at_589_nm_by_polarisation": {"perpendicular to the bc plane": 1.79, "along b": 1.9, "along c": 1.9}, "birefringence_at_long_wavelengths": 0.103, "birefringence_at_589_nm": 0.111, "abbe_number": 39, "onset_of_direct_absorption_at_1_per_μm_eV": 5.79, "onset_above_band_gap_eV": 0.44, "onset_of_direct_absorption_at_10_per_μm_eV": 6.13, "direct_absorption_at_589_nm_per_μm": 0, "efficiency_of_an_ideal_solar_cell_0.5_μm_thick_by_direct_absorption_percent": 0.0}, "ground_state": {"method": "r²SCAN", "program": "dft", "energy_above_hull_meV_per_atom": 50, "magnetic_order": "none"}, "notes_on_the_results": {"notes": ["Every transition is moved up by 1.00 eV, which makes the least direct gap 5.65 eV, as in HSE06. The band gap in HSE06 is 5.34 eV, and without phonons nothing is absorbed between the two.", "The transition across r²SCAN's least direct gap, at the zone-boundary point k = (0.5, 0.5, −0.5), is weak: its Kane energy 2|p|²/m is 0.27 eV, as a mean over polarisations. The first transition at that point whose mean Kane energy is 1 eV or more lies 0.26 eV higher.", "Some polarisation reaches 1 per μm at 5.68 eV, and at 6.08 eV all of them do, a spread of 0.40 eV. The first polarisation lies along b and the last nearly perpendicular to the bc plane, 90° apart.", "Up to 13 eV, the mean ε₂, smoothed by 0.1 eV, has peaks of 4.8 at 7.8 eV, 4.8 at 8.5 eV and 3.6 at 12.6 eV.", "Spin–orbit coupling, which is left out, narrows the band gap by 0.07 eV, and may move the onsets by as much.", "The onsets share the error of HSE06's gap. In our tests on crystals other than halides to which it gave 4 to 6 eV, HSE06 missed 14 measured band gaps by 0.4 eV on average, nearly always too narrow, and 28 edges of absorption by as much, either way."]}, "run_times": {"this_property": ["HSE06 single point with band energies (8 atoms, 48 k-points, bands at 4 k-points): 9 s on 16 vCPUs (Intel Xeon).", "r²SCAN single point with independent-particle optics (8 atoms, 140 k-points, 70-point k-mesh for the optics, 75 bands, k·p interpolation between the k-points): 38 s on 4 vCPUs (Intel Xeon).", "r²SCAN single point with independent-particle optics (8 atoms, 140 k-points, 1 k-point for the optics, 34 empty bands): 12 s on 4 vCPUs (Intel Xeon).", "Together these used 5.7 vCPU-minutes."]}}